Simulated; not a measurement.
{"formula": "Sr2MgSi2O7", "space_group": "P-42_1m", "property": "relaxed structure and ground state", "method": {"name": "vdW-DF3-opt2", "program": "VASP 6.6.1", "in_general": "The crystal is relaxed with density functional theory in VASP, a plane-wave PAW code, using vdW-DF3-opt2, a nonlocal van der Waals functional, with spin. DFT starts from a learned potential's guess (PET-MAD or PET-OMat) where that lies near the starting structure, and from the starting structure too where the guess goes far. A few collinear magnetic orders are tried wherever a moment survives, and the relaxation keeps the starting symmetry unless such an order lowers it. All this is at 0 K, for perfectly ordered crystals, without zero-point energy, spin–orbit coupling or a Hubbard U. VASP gives the energies, forces and stresses, and our own optimiser moves the atoms and the cell, with the stress corrected for the finite cutoff."}, "structure": {"cell": {"a": 8.023, "c": 5.163}, "sites": [["Sr", "4e", 0.1651, 0.6651, 0.4924], ["Mg", "2a", 0, 0, 0], ["Si", "4e", 0.3608, 0.8608, 0.0565], ["O", "2c", 0, 0.5, 0.8336], ["O", "4e", 0.3602, 0.8602, 0.7437], ["O", "8f", 0.0793, 0.1889, 0.7988]], "relaxed_in": "vdW-DF3-opt2", "starting_structure": "a measured one from the Crystallography Open Database", "before_relaxation": {"space_group": "P-42_1m", "cell": {"a": 8.011, "c": 5.164}, "sites": [["Sr", "4e", 0.1659, 0.6659, 0.4926], ["Mg", "2a", 0, 0, 0], ["Si", "4e", 0.3647, 0.8647, 0.0542], ["O", "2c", 0, 0.5, 0.842], ["O", "4e", 0.3616, 0.8616, 0.7494], ["O", "8f", 0.0788, 0.1947, 0.8111]]}}, "values": {"volume_Å3_per_atom": 13.85, "density_g_per_cm3": 3.67, "formation_energy_eV_per_atom": -3.175, "band_gap_eV": 4.52, "least_direct_gap_eV": 4.79, "magnetic_order": "none"}, "measured": ["Measured at 293 K: a = 8.011 Å and c = 5.164 Å (Endo et al., Inorganic Chemistry, 2010; COD 4317123). The relaxed volume is 0.3% larger. In the measured cell, the relaxed fractional coordinates put every atom within 0.08 Å of its measured place."], "notes_on_the_results": {"notes": ["Relaxed Sr₂MgSi₂O₇: space group P-42_1m, 24 atoms in the primitive cell, 13.85 Å³ per atom, 3.67 g/cm³", "Neighbours: Sr has 8 O at 2.55 to 2.78 Å. Mg has 4 O at 1.94 Å [MgO₄ tetrahedron, angles 107 to 115°]. Si has 4 O (1 at 1.62, 2 at 1.64 and 1 at 1.68 Å) [SiO₄ tetrahedron, angles 102 to 117°]. O1 has 2 Si at 1.68 Å (141° apart) and 2 Sr at 2.57 Å. O2 has 1 Si at 1.62 Å and 3 Sr (1 at 2.57 and 2 at 2.74 Å). O3 has 1 Si at 1.64 Å, 1 Mg at 1.94 Å and 2 Sr at 2.55 and 2.78 Å. The shortest Mg–Si distance is 3.12 Å, Si–Si 3.16 Å, Sr–Si 3.16 Å, Sr–Sr 3.75 Å and Sr–Mg 3.93 Å.", "Formation energy: −3.175 eV per atom, from fcc Sr (space group Fm-3m), hcp Mg (space group P6_3/mmc), Si (space group Fd-3m) and O₂ molecules.", "Magnetism: no moments survive from a start with parallel spins.", "Band gap (vdW-DF3-opt2): 4.52 eV, indirect, from Z to Γ. The least direct gap is 4.79 eV, at Γ."]}, "run_times": {"this_calculation": ["VASP, vdW-DF3-opt2 single point, 2 runs (24 atoms): 1.7 min (72 k-points) and 4.0 min (16 k-points, spin-polarised, light settings) on 32 vCPUs.", "The learned potential PET-OMat, finite-difference Hessian to precondition DFT's relaxation (24 atoms): 11 s on 4 vCPUs (AMD EPYC).", "VASP, vdW-DF3-opt2 relaxation (24 atoms, 16 k-points, 3 steps): 4.0 min on 32 vCPUs (AMD EPYC).", "VASP, vdW-DF3-opt2 single point with band energies (24 atoms, 24 k-points, bands at 51 k-points): 5.0 min on 32 vCPUs (AMD EPYC).", "Together these used 7.8 vCPU-hours."]}}